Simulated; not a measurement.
{"formula": "Zr3RhCu2", "space_group": "Cmmm", "property": "plasma frequency and Fermi velocity", "method": {"name": "r²SCAN", "program": "The DFT code and BoltzTraP2 26.3.1", "known_error": "In our tests on 28 metals, its plasma frequencies missed the measured ones by 13% in the median and were mostly too high, most of all in the magnets Fe and FeSn, at 1.7 and 2.6 times the measured."}, "notes": ["BoltzTraP2 interpolated the bands from 318 irreducible k-points. The sums over the Fermi surface are at 300 K, without spin–orbit coupling. The plasma frequency is Drude's, unscreened. All electrons are taken to have one mean free path λ, which isn't calculated. Correlations that make electrons heavier are left out."], "structure": {"cell": {"a": 4.58, "b": 13.706, "c": 3.327}, "sites": [["Zr", "2a", 0, 0, 0], ["Zr", "4i", 0, 0.3351, 0], ["Rh", "2c", 0.5, 0, 0.5], ["Cu", "4j", 0, 0.1726, 0.5]], "relaxed_in": "r²SCAN", "starting_structure": "a calculated one from the Alexandria database"}, "values": {"plasma_frequency_eV": 4.19, "rms_fermi_velocity_1e5_m_per_s": 3.57, "resistivity_times_mean_free_path_1e-16_ohm_m2": 11.1, "lowest_plasma_frequency_eV": 3.33, "highest_plasma_frequency_eV": 4.64, "resistivity_times_mean_free_path_along_best_axis_1e-16_ohm_m2": 9.09, "resistivity_times_mean_free_path_along_worst_axis_1e-16_ohm_m2": 17.1}, "ground_state": {"method": "r²SCAN", "program": "dft", "energy_above_hull_meV_per_atom": 57, "magnetic_order": "none"}, "notes_on_the_results": {"notes": ["The plasma frequency is 4.64 eV along c, 4.47 along a and 3.33 along b, with a root mean square of 4.19. On their own k-mesh, these sums have 0.92 states per eV and atom at the Fermi level.", "The resistivity times λ is 9.09 × 10⁻¹⁶ Ω m² along c, 9.76 along a and 17.1 along b, with a harmonic mean of 11.1."]}, "run_times": {"this_property": ["r²SCAN single point with band energies (6 atoms, 384 k-points, bands at 132 k-points): 11 s on 4 vCPUs (AMD EPYC).", "r²SCAN single point with band energies, 2 runs (6 atoms, 384 k-points): 11 s (bands at 320 k-points) and 12 s (bands at 318 k-points) on 16 vCPUs (AMD EPYC).", "BoltzTraP2, band interpolation and Boltzmann transport, 2 runs (6 atoms, 6 bands): 4 s (132 irreducible k-points) and 4 s (318 irreducible k-points) on 4 vCPUs (Intel Xeon).", "Together these used 7.4 vCPU-minutes."]}}